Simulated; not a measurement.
{"formula": "ZnVO(PO4)", "space_group": "C2/c", "property": "refractive index and optical absorption", "method": {"name": "r²SCAN+U by independent particles, moved to HSE06's gap, without excitons, local fields, phonons or spin–orbit coupling", "program": "dft", "known_error": "We have no test on magnets, and in our tests on 54 other crystals with direct gaps over 1.2 eV, it missed the refractive index measured below the gap by 3% on average."}, "notes": ["The onsets share the error of HSE06's gap. In our tests on seven magnetic oxides of Ti or V, HSE06's gap was 0.9 to 2.2 eV wider than the measured one.", "The remaining notes are on the crystal's structure and ground state.", "In our tests on oxides, the gap in r²SCAN with a U missed measured ones by 0.5 eV on average, and was about as often too wide as too narrow.", "r²SCAN+U can choose the wrong magnetic order, or give one to a crystal that really has none."], "caution": "Some of these results are doubtful; see the notes after them.", "values": {"refractive_index_at_long_wavelengths": 1.82, "electronic_permittivity": 3.32, "refractive_index_at_589_nm": 1.86, "refractive_index_at_589_nm_by_polarisation": {"perpendicular to the bc plane": 1.77, "along b": 1.83, "along c": 1.96}, "birefringence_at_long_wavelengths": 0.173, "birefringence_at_589_nm": 0.198, "abbe_number": 33, "onset_of_direct_absorption_at_1_per_μm_eV": 4.46, "onset_above_band_gap_eV": 1.76, "onset_of_direct_absorption_at_10_per_μm_eV": 4.83, "direct_absorption_at_589_nm_per_μm": 0, "efficiency_of_an_ideal_solar_cell_0.5_μm_thick_by_direct_absorption_percent": 1.4}, "structure": {"cell": {"a": 7.268, "b": 8.1, "c": 7.074, "beta": 118.06}, "sites": [["Zn", "4e", 0, 0.3139, 0.25], ["V", "4a", 0, 0, 0], ["P", "4e", 0, 0.6428, 0.25], ["O", "4e", 0, 0.0865, 0.25], ["O", "8f", 0.0209, 0.2521, 0.5819], ["O", "8f", 0.1831, 0.4841, 0.8541]], "relaxed_in": "r²SCAN+U (U = 1 eV on V)", "starting_structure": "a calculated one from the Materials Project"}, "ground_state": {"method": "r²SCAN+U", "program": "dft", "energy_above_hull_meV_per_atom": 24, "magnetic_order": "antiferromagnetic"}, "notes_on_the_results": {"notes": ["Every transition is moved up by 1.45 eV, which makes the least direct gap 2.83 eV, as in HSE06. The band gap in HSE06 is 2.70 eV, and without phonons nothing is absorbed between the two.", "The transition across r²SCAN+U's least direct gap is forbidden or nearly so: its Kane energy 2|p|²/m is under 0.01 eV. No transition at that point up to 3.0 eV higher has a mean Kane energy of 1 eV.", "Direct absorption that is under 1 per μm, but can still matter in a thick piece, begins at the least direct gap of 2.83 eV.", "Some polarisation reaches 1 per μm at 3.32 eV, but from 4.06 to 4.44 eV none does, and only at 4.87 eV do they all. The first polarisation lies at 6° from c and the last perpendicular to the bc plane, 82° apart. In between, the strongest absorption falls back to 0.59 per μm, at 4.38 eV.", "Up to 10 eV, the mean ε₂, smoothed by 0.1 eV, has peaks of 1.5 at 5.0 eV, 1.6 at 6.5 eV and 3.0 at 9.0 eV.", "Sunlight (AM1.5G) offers 4.0 mA/cm² above the band gap of 2.70 eV, of which a film 500 nm thick on a mirror, with no reflection at its front, absorbs 0.6 by direct transitions. With only the radiative loss of a perfect absorber with that gap, a film's efficiency would be 1.4%. That is as uncertain as the absorption near the edge.", "The shift exceeds the gap that it corrects, so the strength of the absorption near the edge is uncertain. Where that absorption is strong, the index is uncertain too, even at long wavelengths. In a magnet one shift for all transitions is crude, and those within an ion's own shell, which colour many such crystals, are missing.", "A weaker band lies below the main absorption, and the onset at 1 per μm may be either's."]}, "run_times": {"this_property": ["HSE06 single point with band energies (32 atoms, 3×3×3 k-mesh, bands at 8 k-points, spin-polarised): 55 s on 16 vCPUs (AMD EPYC).", "r²SCAN+U single point with independent-particle optics (32 atoms, 120 k-points, 60-point k-mesh for the optics, 225 bands, k·p interpolation between the k-points, spin-polarised): 87 s on 16 vCPUs (AMD EPYC).", "r²SCAN+U single point with independent-particle optics (32 atoms, 120 k-points, 1 k-point for the optics, 60 empty bands, spin-polarised): 56 s on 16 vCPUs (AMD EPYC).", "Together these used 53 vCPU-minutes."]}}